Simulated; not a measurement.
{"formula": "C8H16N6NiO4", "space_group": "P2_1/c", "property": "electric field gradients and quadrupole couplings", "method": {"name": "r²SCAN+rVV10", "program": "our DFT code", "known_error": "In our tests on 74 crystals, 83 quadrupole couplings of various elements lay typically 10% from the measured ones, and within 25% four times in five, though small ones can be far off."}, "notes": ["The gradients are for atoms at rest. Vzz is the tensor's principal value of largest size. A coupling is the size of eQVzz/h, for the isotope's tabulated quadrupole moment Q (Stone, IAEA, INDC(NDS)-0833, 2021). A site's number counts its element's sites in the structure's order.", "The gradient at Ni is less sure than the known error says. In our repeats of gradients over 0.3 × 10²¹ V/m² that passed our other checks, our DFT code's and VASP's sizes differed by over a quarter at 17 of 48 sites of Ni and 12 of 44 of Ir, against 4% of all others.", "Our tests had no ²H, and no ¹⁴N in a molecule. Where water or a CH₃, NH₃ or NH₄ group turns, a measured coupling is an average, and can be far smaller.", "The remaining notes are on the crystal's structure and ground state.", "In a crystal of molecules, the gap in r²SCAN+rVV10 was typically 35 to 45% narrower than by G₀W₀ in our tests."], "caution": "Some of these results are doubtful; see the notes after them.", "structure": {"cell": {"a": 9.629, "b": 5.939, "c": 13.593, "beta": 130.28}, "sites": [["Ni", "2a", 0, 0, 0], ["C", "4e", 0.1495, 0.1369, 0.6775], ["C", "4e", 0.2382, 0.1429, 0.5573], ["C", "4e", 0.2709, 0.6705, 0.3236], ["C", "4e", 0.4663, 0.6247, 0.1223], ["O", "4e", 0.1588, 0.0285, 0.7696], ["O", "4e", 0.3441, 0.0506, 0.5353], ["N", "4e", 0.0533, 0.1776, 0.1325], ["N", "4e", 0.144, 0.1804, 0.987], ["N", "4e", 0.242, 0.0454, 0.6467], ["H", "4e", 0.0072, 0.1347, 0.1792], ["H", "4e", 0.1624, 0.1437, 0.9231], ["H", "4e", 0.2284, 0.7115, 0.7473], ["H", "4e", 0.2498, 0.7429, 0.3864], ["H", "4e", 0.4137, 0.6265, 0.3785], ["H", "4e", 0.3904, 0.7277, 0.6124], ["H", "4e", 0.4524, 0.1633, 0.4053], ["H", "4e", 0.4469, 0.0649, 0.2784]], "relaxed_in": "r²SCAN+rVV10", "starting_structure": "a measured one from the Crystallography Open Database"}, "values": {"sites": {"Ni": {"Vzz_1e21_V_per_m2": -17.6, "asymmetry": 0.36, "isotope": "61Ni", "quadrupole_coupling_size_MHz": 69.0, "highest_NQR_line_MHz": 35.2}, "C1": {"Vzz_1e21_V_per_m2": -2.59, "asymmetry": 0.27}, "C2": {"Vzz_1e21_V_per_m2": -2.5, "asymmetry": 0.41}, "C3": {"Vzz_1e21_V_per_m2": 5.07, "asymmetry": 0.09}, "C4": {"Vzz_1e21_V_per_m2": 4.91, "asymmetry": 0.02}, "O1": {"Vzz_1e21_V_per_m2": 16.8, "asymmetry": 0.68, "isotope": "17O", "quadrupole_coupling_size_MHz": 10.4, "highest_NQR_line_MHz": 2.9}, "O2": {"Vzz_1e21_V_per_m2": 17.1, "asymmetry": 0.63, "isotope": "17O", "quadrupole_coupling_size_MHz": 10.6, "highest_NQR_line_MHz": 2.97}, "N1": {"Vzz_1e21_V_per_m2": 4.61, "asymmetry": 0.63, "Vzz_axis": "at 36° to the line to its nearest atom, an H", "isotope": "14N", "quadrupole_coupling_size_MHz": 2.28, "highest_NQR_line_MHz": 2.07}, "N2": {"Vzz_1e21_V_per_m2": 4.4, "asymmetry": 0.59, "Vzz_axis": "at 38° to the line to its nearest atom, an H", "isotope": "14N", "quadrupole_coupling_size_MHz": 2.17, "highest_NQR_line_MHz": 1.95}, "N3": {"Vzz_1e21_V_per_m2": 6.76, "asymmetry": 0.95, "Vzz_axis": "at 30° to its shortest bond (to C)", "isotope": "14N", "quadrupole_coupling_size_MHz": 3.34, "highest_NQR_line_MHz": 3.29}, "H1": {"Vzz_1e21_V_per_m2": 3.6, "asymmetry": 0.12, "isotope": "2H", "quadrupole_coupling_size_MHz": 0.249, "highest_NQR_line_MHz": 0.194}, "H2": {"Vzz_1e21_V_per_m2": 3.49, "asymmetry": 0.13, "isotope": "2H", "quadrupole_coupling_size_MHz": 0.241, "highest_NQR_line_MHz": 0.189}, "H3": {"Vzz_1e21_V_per_m2": 2.69, "asymmetry": 0.1, "isotope": "2H", "quadrupole_coupling_size_MHz": 0.186, "highest_NQR_line_MHz": 0.144}, "H4": {"Vzz_1e21_V_per_m2": 2.76, "asymmetry": 0.11, "isotope": "2H", "quadrupole_coupling_size_MHz": 0.191, "highest_NQR_line_MHz": 0.148}, "H5": {"Vzz_1e21_V_per_m2": 2.74, "asymmetry": 0.09, "isotope": "2H", "quadrupole_coupling_size_MHz": 0.19, "highest_NQR_line_MHz": 0.147}, "H6": {"Vzz_1e21_V_per_m2": 2.7, "asymmetry": 0.08, "isotope": "2H", "quadrupole_coupling_size_MHz": 0.187, "highest_NQR_line_MHz": 0.144}, "H7": {"Vzz_1e21_V_per_m2": 2.73, "asymmetry": 0.09, "isotope": "2H", "quadrupole_coupling_size_MHz": 0.189, "highest_NQR_line_MHz": 0.146}, "H8": {"Vzz_1e21_V_per_m2": 2.74, "asymmetry": 0.1, "isotope": "2H", "quadrupole_coupling_size_MHz": 0.189, "highest_NQR_line_MHz": 0.147}}}, "ground_state": {"method": "r²SCAN+rVV10", "program": "our DFT code", "energy_above_hull_meV_per_atom": 186, "magnetic_order": "none"}, "notes_on_the_results": {"notes": ["By Löwdin's projections, N1's p orbital along the axis of Vzz holds 1.22 electrons, and the two across it 1.50 each on average; N2's p orbital along the axis of Vzz holds 1.23 electrons, and the two across it 1.50 each on average; N3's p orbital along the axis of Vzz holds 1.12 electrons, and the two across it 1.48 each on average. These counts move charge from anions to cations, so they compare only between sites with like neighbours, and to about 0.03 electron. In our tests such counts followed large changes of a gradient, but not always those of about 10%.", "Where the asymmetry is near 1, Vzz's sign and axis say little.", "The remaining notes are on the crystal's structure and ground state.", "Its volume ends 5% smaller than in the measured structure from which it began. The calculation leaves out thermal and zero-point expansion."]}, "run_times": {"this_property": ["Our DFT code, r²SCAN+rVV10 single point with electric field gradients (70 atoms, 72 k-points): 21 s on 16 vCPUs (AMD EPYC).", "Our DFT code, r²SCAN+rVV10 single point (70 atoms, 72 k-points): 30 s on 16 vCPUs (AMD EPYC).", "Together these used 14 vCPU-minutes."]}}